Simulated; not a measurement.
{"title": "The residual resistivity of Mo (bcc) with P on sites of Mo, 12.0 for each 100 of all its sites", "composition, at.%": {"Mo": 88.0, "P": 12.0}, "the perfect crystal": "Mo (bcc), Im-3m (229)", "series": ["The residual resistivity of Mo (bcc) with P on sites of Mo", "The residual resistivity of Mo (bcc) with defects, about 12 for each 100 of all the crystal's sites", "The residual resistivity of metals with P on sites of the host, about 12 for each 100 of all the crystal's sites"], "method": "The Kubo–Greenwood formula, summed by our own script on the levels and velocities of plane-wave PAW DFT in VASP 6.6.1, in r²SCAN, PBEsol and LDA, all on structures that PBEsol relaxed at 400 eV on 2×2×2 k-points. Each method has one self-consistent run on each cell, on 8 other inequivalent k-points, at 400 eV, with a Gaussian smearing of 0.1 eV and the PBE PAW datasets P and Mo. The runs have no spin, and no moments were tried. A periodic cell conducts perfectly by itself, so each one's conductivity, as a mean over directions, was summed with an added scattering rate η of 0.1 to 0.5 eV (a Lorentzian's half width), and fitted to 1/(ρ + aη) + cη. The result is the cells' mean ρ, and the extrapolation is our own. The atoms are at rest, so it leaves out phonons, as well as grain boundaries, surfaces, spin–orbit coupling and localisation beyond the cell.", "structures found by": "Three supercells of different shapes each had 200 Mo sites. In each, 24 random Mo atoms were replaced by P. Each cell was shaken and relaxed on the learned potential PET-MAD, and PBEsol then relaxed its atoms and its cell. The disorder is frozen in, and wasn't annealed. We didn't calculate whether the crystal would hold so much, or would hold it in this form, so a real film may instead have other defects, clusters or a second phase.", "our tests": "We compared about 680 of our results with about 3 defects for each 100 sites, in PBEsol, with the dilute limit by another method and program, which they needn't match exactly. In hosts with ample carriers, about 530 defects with no spin gave a median of 0.99 times that limit, with four fifths between 0.78 and 1.22 times, and all between 0.3 and 2.5. Another 70 weak scatterers, whose limit is under 5 µΩ·cm, gave 0.8 to 2.3 times, and 34 that were run with spin 0.2 to 1.9. In semimetals and other hosts with few carriers, 46 gave 0.1 to 3.3 times. That leaves out the cases that we call unresolved and ten whose guests lay in another place, and no larger amount was compared. The functionals share these errors, so their spread is no bound on them.", "lab check": "This method narrowly passed its lab check on crystals. r²SCAN (or PBEsol, for three with moments) was off by a factor of 1.32 on average, where our limit for passing is 1.35, against the measured residual resistivities of 21 crystals with 2 to 26% of vacancies or solutes. It gave 0.6 to 1.3 times the measured value, but 3.5 times for one nitride whose perfect crystal is unstable. It put in the right order all ten pairs that differ only in amount, and whose measured values differ by over 20%. None had interstitials or exchanged atoms, and none was of NiAl, TiN, Ru, Mo, Rh or Ir.", "results": {"r²SCAN": {"the residual resistivity, in µΩ·cm": 87.6, "the same from each cell alone, µΩ·cm": [87.3, 91.3, 84.1], "the same from η of 0.2 to 0.6 eV, µΩ·cm": 88.2, "the same for the perfect crystal, which should give zero, µΩ·cm": 0.1, "states at the Fermi level, per eV and atom": 0.57, "the perfect crystal's states there": 0.52}, "PBEsol": {"the residual resistivity, in µΩ·cm": 83.4, "the same from each cell alone, µΩ·cm": [81.3, 87.6, 81.3], "the same from η of 0.2 to 0.6 eV, µΩ·cm": 84.2, "the same for the perfect crystal, which should give zero, µΩ·cm": 0.1, "states at the Fermi level, per eV and atom": 0.62, "the perfect crystal's states there": 0.57}, "LDA": {"the residual resistivity, in µΩ·cm": 82.3, "the same from each cell alone, µΩ·cm": [80.3, 86.3, 80.3], "the same from η of 0.2 to 0.6 eV, µΩ·cm": 83.0, "the same for the perfect crystal, which should give zero, µΩ·cm": 0.1, "states at the Fermi level, per eV and atom": 0.63, "the perfect crystal's states there": 0.57}}, "the methods' range, as % of their mean": 6, "the resistivity over the number of defects for each 100 of all the sites, µΩ·cm": {"r²SCAN": 7.3, "PBEsol": 7.0, "LDA": 6.9}, "each element's rough share of the states at the Fermi level within the atoms' spheres, in r²SCAN, %": {"Mo": 98, "P": 2}, "the relaxed cells, in PBEsol": {"density, g/cm³": 9.9, "the perfect crystal's density, g/cm³": 10.5, "swelling over the perfect crystal with as many sites, % by volume (unsure by 0.5 points or more)": -2.8, "the largest principal strain of any cell against the perfect crystal, at equal volumes, % (unsure by up to 2 points)": 0.7, "rms move of the atoms from their sites, Å": 0.12, "shortest and typical distance from an atom of the first element to the nearest of the second, Å": {"P–P": [2.65, 3.16], "P–Mo": [2.38, 2.53], "Mo–Mo": [2.52, 2.65]}}, "the first cell": {"vectors, Å": [[-3.055, -6.211, -12.386], [3.135, -12.367, 6.146], [-13.857, -1.472, 4.632]], "atoms, Å": [["P", -1.39, -14.15, -7.98], ["P", -12.31, -12.4, -6.09], ["P", -12.28, -18.44, -0.06], ["P", -9.22, -15.52, -3.09], ["P", -13.79, -13.68, -1.53], ["P", -9.26, -9.31, -6.28], ["P", -15.38, -9.36, -3.3], ["P", 0.05, -12.33, -3.11], ["P", -6.09, -15.43, 3.06], ["P", -0.01, -12.3, 0.08], ["P", -13.84, -7.51, -1.44], ["P", -12.02, -9.43, 0.0], ["P", -3.07, -6.14, -3.21], ["P", -3.04, -12.3, 3.04], ["P", -12.4, -8.96, 3.14], ["P", -10.66, -10.98, 4.59], ["P", -3.14, -6.12, 0.11], ["P", -6.1, -12.41, 6.17], ["P", -9.33, -6.23, 2.98], ["P", -6.07, -6.16, 3.04], ["P", -1.44, -1.52, -1.49], ["P", -9.08, -12.31, 9.08], ["P", -6.19, -9.1, 6.05], ["P", -1.54, -7.73, 4.64], ["Mo", -9.19, -18.53, -3.16], ["Mo", -7.67, -16.98, -4.73], ["Mo", -6.09, -15.47, -6.26], ["Mo", -6.11, -18.56, -3.18], ["Mo", -4.51, -16.99, -4.72], ["Mo", -3.01, -15.39, -6.31], ["Mo", -1.44, -16.97, -4.7], ["Mo", -13.81, -13.92, -4.72], ["Mo", -13.81, -16.92, -1.65], ["Mo", -12.31, -15.37, -3.14], ["Mo", -10.75, -13.92, -4.7], ["Mo", -9.26, -12.35, -6.24], ["Mo", -7.67, -10.85, -7.78], ["Mo", -6.13, -9.3, -9.3], ["Mo", -4.57, -7.71, -10.88], ["Mo", -10.8, -17.02, -1.64], ["Mo", -7.7, -13.97, -4.72], ["Mo", -6.13, -12.38, -6.24], ["Mo", -4.54, -10.83, -7.74], ["Mo", -3.05, -9.31, -9.3], ["Mo", -7.67, -17.0, -1.62], ["Mo", -6.11, -15.45, -3.16], ["Mo", -4.55, -13.88, -4.73], ["Mo", -3.0, -12.35, -6.21], ["Mo", -1.44, -10.84, -7.7], ["Mo", -4.56, -17.0, -1.61], ["Mo", -3.01, -15.43, -3.16], ["Mo", -1.44, -13.83, -4.68], ["Mo", 0.07, -15.45, -3.16], ["Mo", -15.34, -9.24, -6.23], ["Mo", -13.87, -7.68, -7.77], ["Mo", -13.82, -10.83, -4.67], ["Mo", -12.27, -9.29, -6.2], ["Mo", -10.76, -7.73, -7.74], ["Mo", -12.28, -12.35, -3.09], ["Mo", -10.75, -10.81, -4.67], ["Mo", -7.67, -7.74, -7.74], ["Mo", -6.14, -6.17, -9.3], ["Mo", -12.33, -15.32, -0.1], ["Mo", -10.71, -13.93, -1.64], ["Mo", -9.19, -12.37, -3.16], ["Mo", -7.67, -10.8, -4.69], ["Mo", -6.12, -9.27, -6.2], ["Mo", -4.58, -7.73, -7.78], ["Mo", -3.05, -6.19, -9.28], ["Mo", -10.77, -17.01, 1.46], ["Mo", -9.21, -15.47, -0.06], ["Mo", -7.66, -13.92, -1.62], ["Mo", -6.1, -12.35, -3.16], ["Mo", -4.53, -10.8, -4.68], ["Mo", -3.0, -9.22, -6.25], ["Mo", -7.66, -17.01, 1.51], ["Mo", -6.1, -15.46, -0.05], ["Mo", -4.55, -13.89, -1.61], ["Mo", -2.99, -12.3, -3.11], ["Mo", -1.42, -10.76, -4.64], ["Mo", -3.02, -15.43, -0.05], ["Mo", -1.44, -13.85, -1.6], ["Mo", 0.05, -15.42, -0.06], ["Mo", -13.87, -7.72, -4.68], ["Mo", -12.35, -6.2, -6.22], ["Mo", -13.8, -10.68, -1.53], ["Mo", -12.34, -9.21, -3.09], ["Mo", -10.77, -7.74, -4.65], ["Mo", -9.25, -6.18, -6.19], ["Mo", -12.3, -12.38, -0.04], ["Mo", -10.72, -10.84, -1.57], ["Mo", -9.22, -9.26, -3.12], ["Mo", -7.68, -7.73, -4.65], ["Mo", -6.15, -6.17, -6.2], ["Mo", -4.6, -4.61, -7.76], ["Mo", -12.26, -15.42, 3.04], ["Mo", -10.75, -13.91, 1.48], ["Mo", -9.2, -12.37, -0.02], ["Mo", -7.63, -10.82, -1.58], ["Mo", -6.1, -9.25, -3.11], ["Mo", -4.55, -7.7, -4.67], ["Mo", -3.05, -6.17, -6.22], ["Mo", -9.17, -15.45, 3.02], ["Mo", -7.64, -13.92, 1.52], ["Mo", -6.1, -12.35, -0.04], ["Mo", -4.55, -10.78, -1.58], ["Mo", -2.98, -9.21, -3.12], ["Mo", -1.48, -7.63, -4.65], ["Mo", -4.56, -13.89, 1.51], ["Mo", -3.0, -12.33, -0.04], ["Mo", -1.41, -10.78, -1.59], ["Mo", -13.67, -10.55, 1.56], ["Mo", -1.46, -13.87, 1.51], ["Mo", 1.59, -13.89, 1.48], ["Mo", -15.36, -6.15, -3.08], ["Mo", -12.33, -6.17, -3.08], ["Mo", -10.77, -7.74, -1.52], ["Mo", -9.22, -6.18, -3.08], ["Mo", -7.7, -4.61, -4.64], ["Mo", -12.3, -12.4, 3.04], ["Mo", -10.72, -10.83, 1.57], ["Mo", -9.18, -9.27, 0.0], ["Mo", -7.67, -7.72, -1.54], ["Mo", -6.13, -6.15, -3.09], ["Mo", -4.6, -4.61, -4.66], ["Mo", -10.72, -13.9, 4.57], ["Mo", -9.14, -12.37, 3.09], ["Mo", -7.64, -10.81, 1.53], ["Mo", -6.1, -9.24, 0.0], ["Mo", -4.53, -7.66, -1.56], ["Mo", -1.55, -4.58, -4.63], ["Mo", -9.17, -15.41, 6.14], ["Mo", -7.61, -13.89, 4.6], ["Mo", -6.07, -12.33, 3.06], ["Mo", -4.53, -10.8, 1.52], ["Mo", -3.01, -9.24, -0.03], ["Mo", -1.55, -7.64, -1.57], ["Mo", -4.55, -13.88, 4.59], ["Mo", -1.47, -10.81, 1.52], ["Mo", 0.07, -9.21, -0.09], ["Mo", -1.51, -13.86, 4.57], ["Mo", 0.11, -12.39, 3.08], ["Mo", -12.24, -12.31, 6.1], ["Mo", -13.86, -4.58, -1.56], ["Mo", -13.86, -7.64, 1.55], ["Mo", -12.33, -6.11, 0.0], ["Mo", -10.76, -4.61, -1.56], ["Mo", -10.85, -7.76, 1.54], ["Mo", -9.22, -6.16, 0.04], ["Mo", -7.69, -4.61, -1.55], ["Mo", -6.17, -3.06, -3.08], ["Mo", -9.23, -9.31, 3.11], ["Mo", -7.68, -7.7, 1.58], ["Mo", -6.13, -6.17, -0.01], ["Mo", -4.57, -4.62, -1.55], ["Mo", -3.07, -3.05, -3.07], ["Mo", -10.72, -13.84, 7.7], ["Mo", -9.16, -12.33, 6.13], ["Mo", -7.58, -10.8, 4.67], ["Mo", -6.15, -9.26, 3.1], ["Mo", -4.58, -7.68, 1.57], ["Mo", -1.57, -4.65, -1.53], ["Mo", -7.63, -13.87, 7.67], ["Mo", -4.6, -10.79, 4.63], ["Mo", -3.04, -9.23, 3.09], ["Mo", -1.49, -7.72, 1.51], ["Mo", -0.03, -6.17, -0.01], ["Mo", -3.05, -12.33, 6.13], ["Mo", -1.48, -10.81, 4.55], ["Mo", 0.04, -9.29, 3.03], ["Mo", 0.05, -12.36, 6.12], ["Mo", 1.61, -10.8, 4.61], ["Mo", -13.88, -4.55, 1.56], ["Mo", -12.32, -6.1, 3.1], ["Mo", -10.77, -4.61, 1.55], ["Mo", -9.21, -3.07, -0.01], ["Mo", -12.22, -9.25, 6.1], ["Mo", -10.75, -7.62, 4.61], ["Mo", -7.68, -4.66, 1.59], ["Mo", -6.15, -3.07, 0.01], ["Mo", -10.69, -10.81, 7.66], ["Mo", -9.2, -9.32, 6.1], ["Mo", -7.78, -7.6, 4.56], ["Mo", -4.6, -4.62, 1.55], ["Mo", -3.07, -3.05, -0.02], ["Mo", -7.58, -10.71, 7.64], ["Mo", -4.66, -7.68, 4.61], ["Mo", -2.99, -6.2, 3.12], ["Mo", -1.53, -4.64, 1.55], ["Mo", -0.01, -3.1, 0.01], ["Mo", 0.06, -6.3, 3.14], ["Mo", -12.33, -3.03, 3.11], ["Mo", -12.31, -6.13, 6.19], ["Mo", -10.73, -4.64, 4.63], ["Mo", -9.26, -3.06, 3.08], ["Mo", -7.71, -1.51, 1.53], ["Mo", -7.73, -4.64, 4.61], ["Mo", -6.17, -3.08, 3.11], ["Mo", -4.61, -1.52, 1.53], ["Mo", -13.72, -19.96, -1.61]]}, "run_times": ["relaxations with the learned potential PET-MAD, and not DFT, 4 runs (200 atoms): 36 to 51 s each on 4 vCPUs (AMD EPYC).", "PBEsol relaxation, in VASP, 5 runs (200 atoms): 509 to 6,378 s each on 32 vCPUs (AMD EPYC).", "r²SCAN single point with optical matrix elements, in VASP, 6 runs (200 atoms): 2,181 to 3,872 s each on 32 vCPUs (AMD EPYC, Intel Xeon).", "PBEsol single point with optical matrix elements, in VASP, 6 runs (200 atoms): 1,168 to 3,004 s each on 32 vCPUs (AMD EPYC).", "LDA single point with optical matrix elements, in VASP, 6 runs (200 atoms): 1,130 to 2,623 s each on 32 vCPUs (AMD EPYC, Intel Xeon)."]}